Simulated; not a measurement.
{"formula": "Ti6Sn2O", "space_group": "P-3m1", "property": "surface energy and work function", "of": {"face": "(1 0 -1 0)", "termination": "TiSn, with 2 Ti at 0.85 Å beneath it as cut"}, "method": {"name": "r²SCAN on a slab", "program": "dft", "known_error": "In our r²SCAN tests on four faces of Fe and Ni, work functions were 0.25 to 1.0 eV too low, and Fe's mean surface energy matched measurement; other magnets' are untested."}, "notes": ["The slab was started in the crystal's magnetic order, and no other was tried at the face.", "The surface stress is rough: in our test on one face of a metal, it went from 0.8 to 1.9 N/m with the mesh and the thickness.", "The cut breaks 28.3 Ti–Sn (2.93 to 2.97 Å) and 14.2 Ti–Ti (3.00 Å) bonds per nm², for the two new faces together.", "The slab is bare and stoichiometric. A learned potential (PET-OMat) chose its cut and starting positions, from which r²SCAN relaxed it. A reconstruction may have been missed, and no other thickness was tried.", "The values leave out spin–orbit coupling."], "caution": "The crystal's structure or ground state is in some doubt; see the notes after the results.", "values": {"surface_energy_J_per_m2": 1.5, "work_function_eV": 4.17, "tensile_surface_stress_averaged_over_directions_N_per_m": 2.2, "outer_atoms_move_out_from_slab_middle_A": {"Ti": -0.03, "Sn": 0.07}}, "structure": {"cell": {"a": 5.91, "c": 4.783}, "sites": [["Ti", "6i", 0.1644, 0.8356, 0.2615], ["Sn", "2d", "1/3", "2/3", 0.7562], ["O", "1a", 0, 0, 0]], "relaxed_in": "r²SCAN", "starting_structure": "a guess, made by putting other elements into another crystal's structure, and relaxing or resizing it with learned potentials", "slab": {"atoms": 54, "thickness_A": 15.4, "surface_cell": {"a": 5.91, "b": 9.57, "gamma": 90.0}}}, "ground_state": {"method": "r²SCAN", "program": "dft", "energy_above_hull_meV_per_atom": 0, "magnetic_order": "antiferromagnetic", "kind_of_order_is_decided_in_this_method": false}, "notes_on_the_results": {"notes": ["The remaining notes are on the crystal's structure and ground state.", "The magnetic order is undecided, since the lowest states are too close to rank with confidence. Only some starts reach its moments, and DFT often gives such a metal moments that the real one lacks, so this one's may not be real."]}, "run_times": {"this_property": ["The learned potential PET-OMat, first guess at the structure, which DFT may not use (18 atoms): 12 s on 4 vCPUs (AMD EPYC).", "The learned potential PET-OMat, screening and relaxations of candidate slabs, 4 runs: from 36 s (at most 96 atoms, 1 face) to 1.9 min (at most 118 atoms, 2 faces) on 16 vCPUs, summing to 5.2 min.", "r²SCAN relaxation in a fixed cell, 4 runs (spin-polarised, cell with vacuum): from 2.0 min (36 atoms, 49 k-points, 5 steps) to 8.9 min (72 atoms, 28 k-points, 8 steps) on 16 vCPUs (AMD EPYC), summing to 21 min.", "r²SCAN single point, 8 runs (spin-polarised): from 29 s (18 atoms, 700 k-points) to 8.2 min (54 atoms, 40 k-points, cell with vacuum) on 16 vCPUs (AMD EPYC), summing to 30 min.", "Together these used 15 vCPU-hours.", "These runs were for 4 cuts of its faces together."]}}